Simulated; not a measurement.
{"formula": "ScHf3Zn8", "space_group": "P3m1", "property": "plasma frequency and Fermi velocity", "method": {"name": "r²SCAN", "program": "The DFT code and BoltzTraP2 26.3.1", "known_error": "In our tests on 28 metals, its plasma frequencies missed the measured ones by 13% in the median and were mostly too high, most of all in the magnets Fe and FeSn, at 1.7 and 2.6 times the measured."}, "notes": ["BoltzTraP2 interpolated the bands from 147 irreducible k-points. The sums over the Fermi surface are at 300 K, without spin–orbit coupling. The plasma frequency is Drude's, unscreened. All electrons are taken to have one mean free path λ, which isn't calculated. Correlations that make electrons heavier are left out.", "These are the figures of the magnetic order that is given, and can change much with that order.", "The remaining notes are on the crystal's structure and ground state.", "r²SCAN can give a metal moments that are too large, or that the real one lacks, and can choose the wrong order."], "caution": "The crystal's structure or ground state is in some doubt; see the notes after the results.", "values": {"plasma_frequency_eV": 2.95, "rms_fermi_velocity_1e5_m_per_s": 2.94, "resistivity_times_mean_free_path_1e-16_ohm_m2": 19.0, "lowest_plasma_frequency_eV": 2.71, "highest_plasma_frequency_eV": 3.06, "resistivity_times_mean_free_path_along_best_axis_1e-16_ohm_m2": 18.6, "resistivity_times_mean_free_path_along_worst_axis_1e-16_ohm_m2": 20.0, "spin_polarisation_of_current_percent": -15}, "structure": {"cell": {"a": 5.189, "c": 8.353}, "sites": [["Sc", "1a", 0, 0, 0], ["Hf", "1a", 0, 0, 0.3742], ["Hf", "1b", "1/3", "2/3", 0.5001], ["Hf", "1b", "1/3", "2/3", 0.8645], ["Zn", "1c", "2/3", "1/3", 0.4331], ["Zn", "1c", "2/3", "1/3", 0.9335], ["Zn", "3d", 0.495, 0.505, 0.1847], ["Zn", "3d", 0.8376, 0.1624, 0.684]], "relaxed_in": "r²SCAN", "starting_structure": "a calculated one from the Alexandria database"}, "ground_state": {"method": "r²SCAN", "program": "dft", "energy_above_hull_meV_per_atom": 26, "magnetic_order": "ferromagnetic", "kind_of_order_is_decided_in_this_method": false}, "notes_on_the_results": {"notes": ["The plasma frequency is 3.06 eV in the ab plane and 2.71 along c, with a root mean square of 2.95.", "The resistivity times λ is 18.6 × 10⁻¹⁶ Ω m² in the ab plane and 20.0 along c, with a harmonic mean of 19.0.", "The mean plasma frequency is 1.92 eV for the majority spin and 2.24 eV for the minority spin, which add in squares. In these sums the two spins have 0.38 and 0.25 states per eV and atom, with root-mean-square velocities of 2.46 and 3.54 × 10⁵ m/s. With one relaxation time, the current's spin polarisation is 15%, in favour of the minority spin.", "The remaining notes are on the crystal's structure and ground state.", "The magnetic order is undecided, since the lowest states are too close to rank with confidence."]}, "run_times": {"this_property": ["r²SCAN single point with band energies, 3 runs (12 atoms, 576 k-points, spin-polarised): from 30 s (bands at 54 k-points) to 90 s (bands at 320 k-points) on 16 vCPUs (AMD EPYC), summing to 2.9 min.", "BoltzTraP2, band interpolation and Boltzmann transport, 2 runs (12 atoms): 6 s (19 bands, 54 irreducible k-points) and 6 s (18 bands, 147 irreducible k-points) on 4 vCPUs (AMD EPYC).", "Together these used 46 vCPU-minutes."]}}